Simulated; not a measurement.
{"formula": "YPt3Sb", "space_group": "I4mm", "property": "Mössbauer parameters", "of": {"nucleus": "121Sb"}, "method": {"name": "r²SCAN", "program": "dft", "known_error": "In our tests its isomer shifts missed 16 measured ones by 0.5 mm/s on average, and its quadrupole couplings missed 83 measured ones of various elements, three of them Sb's, by 10% in the median."}, "notes": ["The parameters are for atoms at rest. Velocities are for the γ ray of 37.13 keV. The coupling is eQVzz, for the ground level's tabulated quadrupole moment Q of −543 mb (Stone, IAEA, INDC(NDS)-0833, 2021).", "The isomer shift is against InSb, from the density at the nucleus by a straight line that is fitted to the measured shifts of 16 sites. In our tests that line put InSb itself at +0.47 mm/s, and not at zero. How well it ranks similar crystals hasn't been tested.", "Spin–orbit coupling is left out, which can move the gradients at and beside Pt and Sb. In our tests it moved some heavy elements' by next to nothing, and Bi's in Bi₂Se₃ by over half."], "caution": "The crystal's structure or ground state is in some doubt; see the notes after the results.", "structure": {"cell": {"a": 4.08, "c": 12.119}, "sites": [["Y", "2a", 0, 0, 0], ["Pt", "2a", 0, 0, 0.4538], ["Pt", "4b", 0, 0.5, 0.2998], ["Sb", "2a", 0, 0, 0.6618]], "relaxed_in": "r²SCAN", "starting_structure": "a guess, made by putting other elements into a known structure and scaling its cell"}, "values": {"sites": {"Sb": {"isomer_shift_mm_per_s": 2.03, "quadrupole_coupling_mm_per_s": 5.0, "Vzz_1e21_V_per_m2": -11.4, "asymmetry": 0, "Vzz_axis": "along c (towards a neighbouring Pt)"}}}, "ground_state": {"method": "r²SCAN", "program": "dft", "energy_above_hull_meV_per_atom": 131, "magnetic_order": "none"}, "notes_on_the_results": {"notes": ["By Löwdin's projections, Sb's valence shell holds 1.58 s and 3.47 p electrons, of which the p orbital along the axis of Vzz holds 1.17 electrons, and the two across it 1.15 each on average. These counts move charge from anions to cations, so they compare only between sites with like neighbours, and to about 0.03 electron. In our tests an imbalance of under 0.2 electron followed the gradient poorly. In a few test crystals an s electron was worth about −19 mm/s of shift, and a p electron +1.", "The remaining notes are on the crystal's structure and ground state.", "The crystal's relaxation moved far from the starting structure."]}, "run_times": {"this_property": ["r²SCAN single point with electric field gradients, 2 runs (5 atoms): 22 s (1,944 k-points) and 43 s (4,000 k-points) on 4 vCPUs (AMD EPYC).", "r²SCAN single point (5 atoms, 864 k-points): 16 s on 4 vCPUs (AMD EPYC).", "Together these used 5.4 vCPU-minutes."]}}